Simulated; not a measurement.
{"formula": "ZnAs2", "space_group": "P2_1/c", "property": "relaxed structure and ground state", "method": {"name": "PBE0", "program": "dft", "in_general": "The crystal is relaxed with density functional theory in a plane-wave PAW code, using PBE0, a hybrid functional with a quarter of exact exchange, with spin. DFT starts from a learned potential's guess (PET-MAD or PET-OMat) where that lies near the starting structure, and from the starting structure too where the guess goes far. A few collinear magnetic orders are tried wherever a moment survives, and the relaxation keeps the starting symmetry unless such an order lowers it. All this is at 0 K, for perfectly ordered crystals, without zero-point energy, spin–orbit coupling, a Hubbard U or long-range dispersion forces. Here r²SCAN relaxes each crystal first and searches its magnetic orders. PBE0 then relaxes it again on a coarser k-mesh, and its energy is corrected to the usual mesh by the change that r²SCAN shows between the two. In HSE06, where we tested it, that leaves an error of about 2 meV per atom in an insulator, and up to 20 in a metal. Where both functionals give a crystal no moments and a gap of over 0.15 eV, and r²SCAN shows that the coarser mesh displaces its structure, that is corrected in the same way.", "caveats": ["PBE0 is meant for wide gaps. In our tests, those that it put under 5 eV were 0.5 eV too wide on average, though ZnO's and AgCl's were a little too narrow."]}, "values": {"volume_Å3_per_atom": 23.58, "density_g_per_cm3": 5.05, "formation_energy_eV_per_atom": -0.232, "band_gap_eV": 1.52, "least_direct_gap_eV": 1.52, "magnetic_order": "none"}, "structure": {"cell": {"a": 9.308, "b": 7.736, "c": 8.05, "beta": 102.49}, "sites": [["Zn", "4e", 0.0815, 0.2489, 0.3942], ["Zn", "4e", 0.3893, 0.5997, 0.2236], ["As", "4e", 0.0686, 0.7438, 0.8931], ["As", "4e", 0.2372, 0.5145, 0.4345], ["As", "4e", 0.2435, 0.5097, 0.9349], ["As", "4e", 0.383, 0.5763, 0.7189]], "relaxed_in": "PBE0", "starting_structure": "a measured one from the Crystallography Open Database", "before_relaxation": {"space_group": "P2_1/c", "cell": {"a": 9.287, "b": 7.691, "c": 8.01, "beta": 102.28}, "sites": [["Zn", "4e", 0.0809, 0.2479, 0.3957], ["Zn", "4e", 0.3925, 0.5963, 0.2207], ["As", "4e", 0.0691, 0.7468, 0.8919], ["As", "4e", 0.2401, 0.513, 0.4345], ["As", "4e", 0.2414, 0.5082, 0.9368], ["As", "4e", 0.3803, 0.5776, 0.7226]]}}, "measured": ["Measured at an unlisted temperature: a = 9.287 Å, b = 7.691 Å, c = 8.010 Å and β = 102.28° (Fleet, Acta Crystallographica B 30, 122, 1974; COD 2106677). The relaxed volume is 1.2% larger. In the measured cell, the relaxed fractional coordinates put every atom within 0.05 Å of its measured place."], "notes_on_the_results": {"notes": ["Relaxed ZnAs₂: space group P2_1/c, 24 atoms in the primitive cell, 23.58 Å³ per atom, 5.05 g/cm³", "Neighbours: Zn1 has 4 As (2 at 2.43, 1 at 2.48 and 1 at 2.50 Å) [ZnAs₄ tetrahedron]. Zn2 has 4 As (1 at 2.48, 1 at 2.51 and 2 at 2.52 Å) [ZnAs₄ tetrahedron, angles 105 to 125°]. As1 has 2 As at 2.41 and 2.42 Å and 2 Zn at 2.43 Å. As2 has 2 As at 2.42 and 2.44 Å and 2 Zn at 2.50 and 2.52 Å. As3 has 2 As at 2.41 and 2.44 Å and 2 Zn at 2.48 and 2.52 Å. As4 has 2 As at 2.44 Å and 2 Zn at 2.48 and 2.51 Å.", "Formation energy: −0.232 eV per atom, from hcp Zn (space group P6_3/mmc) and grey As (space group R-3m).", "Magnetism: no moments.", "r²SCAN had relaxed the crystal to 23.25 Å³ per atom.", "Band gap (PBE0): 1.52 eV, direct, at Γ. On this structure r²SCAN's gap is 0.51 eV, and direct. PBE0 is meant for wide gaps. In our tests, those that it put under 5 eV were 0.5 eV too wide on average, though ZnO's and AgCl's were a little too narrow."]}, "run_times": {"this_calculation": ["The learned potential PET-MAD, first guess at the structure, which DFT may not use (24 atoms): 23 s on 4 vCPUs (AMD EPYC).", "r²SCAN single point, 4 runs (24 atoms): from 13 s (72 k-points) to 38 s (96 k-points) on 16 vCPUs, summing to 88 s.", "r²SCAN single point (24 atoms, 18 k-points): 13 s on 4 vCPUs (AMD EPYC).", "r²SCAN relaxation (24 atoms, 36 k-points, 5 steps): 23 s on 16 vCPUs (AMD EPYC).", "PBE0 relaxation (24 atoms, 18 k-points, 5 steps): 2.8 min on 16 vCPUs (AMD EPYC).", "r²SCAN single point with band energies, 2 runs (24 atoms, 40 k-points): 10 s (bands at 5 k-points) and 26 s (bands at 99 k-points) on 16 vCPUs (AMD EPYC).", "PBE0 single point (24 atoms, 30 k-points): 34 s on 32 vCPUs (AMD EPYC).", "PBE0 single point with band energies (24 atoms, 30 k-points, bands at 2 k-points): 55 s on 32 vCPUs (AMD EPYC).", "Together these used 2.2 vCPU-hours."]}}